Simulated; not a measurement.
{"formula": "Sc2(CN2)3", "space_group": "R-3c", "property": "point defect", "of": {"defect": "Mg on Sc's site"}, "method": {"name": "r²SCAN supercell at one k-point, searched from several starting structures in PBEsol, relaxed in VASP, given its energies by single points in our DFT code, corrected for its size, and set against HSE06's band edges", "program": "VASP 6.6.1 for the supercells' structures, with our DFT code for their energies, our DFT code for the band edges and the permittivity, and pydefect 0.10.1 for the correction", "known_error": "Twenty-four acceptors' levels were 0.26 eV from measured ones on average, and mostly too deep, and localised holes were up to 0.8 eV too deep; formation energies were 0.5 eV off for Schottky and Frenkel pairs, nearly all in halides, and a like calculation of neutral oxygen vacancies was 0.8 eV off. All those tests but the oxygen vacancies' had VASP's energies for the supercells, and not our DFT code's. The cells weren't relaxed again in our DFT code, which would usually change the energies only slightly. A capture's relaxation and emission peak are more sensitive to that."}, "notes": ["Charges from +3 to −1 were calculated, in a supercell of 66 atoms whose images lie 10.2 Å apart. There, at one mean-value k-point, away from Γ, VASP relaxed 15 defect structures with PBEsol, and then, with r²SCAN, the best at each charge that the defect held. A relaxation stops, often at its first step in the second functional, once it is predicted to gain under 4 meV more in the first or 8 meV in the second, and that gain is counted. One that runs out of steps may have up to 50 meV left. The size correction (after Kumagai and Oba) uses a static permittivity of 7.6 to 18.4 by axis.", "The remaining notes are on the crystal's structure and ground state.", "The gap in r²SCAN is typically 20 to 30% too narrow, by our tests."], "caution": "Some of these results are doubtful; see the notes after them.", "structure": {"cell": {"a": 5.958, "c": 28.96}, "sites": [["Sc", "12c", 0, 0, 0.1649], ["C", "18e", 0.3026, 0, 0.25], ["N", "36f", 0.0011, 0.4021, 0.957]], "relaxed_in": "r²SCAN", "starting_structure": "a calculated one from the Materials Project"}, "values": {"host_band_gap_eV": 4.67, "stable_charges": [0, -1], "further_charges_may_be_stable": true, "transition_levels": [{"charges": "0/-1", "above_valence_band_eV": 1.0, "below_conduction_band_eV": 3.66, "kind": "hole localised at the defect"}], "formation_energy_with_fermi_level_at_valence_band_top_eV": {"0": 2.22, "-1": 3.22}, "formation_energy_with_fermi_level_in_mid_gap_eV": 0.89, "growth_for_these_energies": {"chemical_potentials_from_elements_at_0_K_eV": {"Mg": -2.62, "Sc": -4.16}, "in_equilibrium_with": ["elemental C", "solid ScN from the Materials Project", "solid MgCN₂ from the Materials Project"]}, "unpaired_electrons": {"0": 1, "-1": 0}, "capture_of_a_carrier": {"charge_before": 0, "captures": "electron", "zero_phonon_line_eV": 3.66, "relaxation_energy_eV": 0.73, "mean_phonon_energy_meV": 66, "huang_rhys_factor": 11.0, "classical_barrier_to_nonradiative_capture_eV": 2.93, "emission_peak_if_radiative_eV": 2.93, "emission_width_at_300_K_eV": 0.56}}, "ground_state": {"method": "r²SCAN", "program": "our DFT code", "energy_above_hull_meV_per_atom": 0, "magnetic_order": "none"}, "notes_on_the_results": {"notes": ["Aligned by the mean electrostatic potential, HSE06's valence-band top lies 0.46 eV below r²SCAN's, and its conduction-band bottom 0.50 eV above r²SCAN's, whose gap is 3.71 eV with the supercell's settings. Unless it is said below, a deep level stays put while those edges move, so its depth changes by that edge's shift.", "The formation energies and levels are from single points in our DFT code with r²SCAN, at the same k-point, on the structures that VASP relaxed: the perfect cell's and the defect's at charges of +2, +1, 0 and −1, and also as the trapped hole distorts it. The elements' energies are our DFT code's too, as the chemical potentials are. The structures, the spins, the orbitals that decide which states count and the relaxation that follows a capture are VASP's. So are r²SCAN's own gap and band edges above, and the energy by which the perfect crystal traps a carrier, which therefore compares only roughly with the energies here.", "At the level (0/−1) the hole is localised on and around one N (one with 1 C, 1 Mg and 1 Sc neighbours). Its energy is taken from the orbital that it empties, in the distorted cell with that orbital filled, since r²SCAN would spread it out, and moves with the valence-band top from r²SCAN to HSE06. It isn't known whether the defect can turn positive, since no starting structure put a second hole into the first one's distortion.", "At a charge of −1, it has 6 N at 2.16 to 2.23 Å, where Sc had 6 N at 2.18 to 2.23 Å. At a charge of 0 the defect has the localised hole. 39% of its orbital is on one N, with 37% on another N nearby. The first N's bond to C, of 1.22 Å, hardly changes, its bond to Mg, of 2.16 Å, lengthens by 0.06 Å, and its bond to Sc, of 2.20 Å, lengthens by 0.13 Å.", "By these energies the crystal can't form from N₂ at 1000 K and 1 bar (−1.03 eV for N), so the growth that needs the least of that gas is taken, whether or not it is the best.", "At a charge of 0 the defect can capture an electron from the conduction-band bottom, which frees 3.66 eV. The atoms then move, by 1.8 amu^½ Å in mass-weighted distance, and give 0.73 eV to phonons, so the emission peaks at 2.93 eV. Of that relaxation, 0.31 eV is the correction for the cell's size, mostly for the ions' polarisation beyond it. The motion and its forces are only those within the cell. By the forces that set off that motion, the phonons' mean energy is 66 meV, and so the Huang–Rhys factor is 11. That makes the band 0.52 eV wide at half its height in the cold, and 0.56 eV at 300 K. The two states' parabolas cross 2.9 eV up, which is the classical barrier to capture without light. Any error in HSE06's gap passes into these energies. Stiff modes rule the phonons' mean energy, so the Huang–Rhys factor is a lower bound. The electron is taken from its band's edge, though by this method it first traps itself in this crystal, by 0.16 eV, which would lower the zero-phonon line by as much. In our tests in GaN, this method's emission peaks were 0.15 to 0.9 eV too low.", "These further numbers aren't settled. A state at a charge of +1 isn't counted, since this method can't put a further, loosely held hole on the same footing as the trapped first one. If it is counted, then by r²SCAN's own states, at +2, +1, 0 and −1, without the trapped one, (+1/0) lies 0.02 eV above the valence-band top. A carrier in a wide orbital is counted from its band edge there, and moves with it from r²SCAN to HSE06. The energy of so spread a hole depends on the cell. At its one k-point, the perfect crystal's highest filled level lies 0.02 eV below the valence-band top.", "By this method a hole also traps itself in the perfect crystal, by 0.42 eV, so no more than the rest of its depth binds it to the defect.", "With the Fermi level less than 1.44 eV below the conduction-band bottom its energy is below zero, so it would form until it had pushed the Fermi level back.", "Only the nearest neighbours are listed, so longer bonds may be left out. HSE06 often makes so wide a gap too narrow, by a few tenths of an eV or, in the widest, by over 2 eV, so levels may lie further from one edge or both than is given, and one just inside the true gap may be missed. The edges' error also passes into the formation energies of charged states, and of those with a shallow or localised carrier."]}, "run_times": {"this_property": ["Our DFT code, r²SCAN single point, 7 runs: from 6 s (22 atoms, 32 k-points) to 46 s (66 atoms, 1 k-point, spin-polarised, charged cell) on 4 vCPUs, summing to 3.0 min.", "Our DFT code, HSE06 single point with band energies (22 atoms, 25 k-points, bands at 6 k-points): 93 s on 16 vCPUs (AMD EPYC).", "Our DFT code, r²SCAN single point with band energies (22 atoms, 64 k-points, bands at 4 k-points): 9 s on 4 vCPUs (AMD EPYC).", "Our DFT code, r²SCAN DFPT Γ-point phonons, permittivity and Born charges with their ground state (22 atoms, 32 k-points, further k-points of its own for the field's response): 82 s on 4 vCPUs (Intel Xeon 6975P-C).", "pydefect, finite-size charge corrections, 23 runs: 2 to 5 s each on 4 vCPUs, summing to 74 s.", "Our DFT code, r²SCAN single point with band energies (22 atoms, 64 k-points, bands at 13 k-points): 12 s on 4 vCPUs (Intel Xeon).", "Its runs, timed or not, include those on the perfect crystal, and any on an element, but not those behind its hull of competing phases."]}}